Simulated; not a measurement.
{"formula": "ZrTi2Te", "space_group": "Cmcm", "property": "orbital make-up of the electronic states", "method": {"name": "r²SCAN, with Löwdin's projections of the states", "program": "our DFT code", "known_error": "In our tests on 61 crystals, our DFT code and VASP agreed within 0.05 eV on a centre and 1 point on a share nine times in ten, but another choice of orbitals often changes a share by 10 to 60% of itself, and typically moves a centre by 0.1 eV, or by 0.3 for an early metal's d and 0.7 for a metal's p."}, "notes": ["Our DFT code projects the states on free atoms' orbitals, made orthogonal by Löwdin's method, and our own script averages over energy, so counts and shares are approximate.", "A shell's centre is the mean energy of the middle 80% of its filled states, over all its element's atoms, and its marks are the means around their 10% and 90% points. Its count includes its share of the bonds, so a formally empty shell has one too.", "Energies are from the Fermi level, and states are counted down to −17 eV. A shell may have gaps between its marks, so its centre is a mean and needn't be a level. Weight in a distant band can pull a mark far out, and the centre too.", "Densities of states are of both spins, and are converged to about 5%, except beside narrow peaks and in dips. Those at the Fermi level are averaged over about 0.1 eV, so beside a steep edge they take in its tail.", "The rest of the states lies in shells that aren't named, such as most elements' outer s, or in no orbital, as between the atoms. Most metals' empty p shells aren't projected on, so their neighbours' counts and shares take in part of that weight.", "These states are calculated without spin–orbit coupling, which would split Te 5p.", "The remaining notes are on the crystal's structure and ground state.", "r²SCAN can give a metal moments that are too large, or that the real one lacks, and can choose the wrong order."], "structure": {"cell": {"a": 3.874, "b": 19.984, "c": 4.11}, "sites": [["Zr", "4c", 0, 0.1965, 0.25], ["Ti", "4c", 0, 0.5559, 0.25], ["Ti", "4c", 0, 0.9478, 0.25], ["Te", "4c", 0, 0.3429, 0.25]], "relaxed_in": "r²SCAN", "starting_structure": "a calculated one from the Alexandria database"}, "values": {"filled_shells": {"Zr 4d": {"electrons_per_atom": 3.4, "centre_eV": -2.35, "lower_mark_eV": -6.8, "upper_mark_eV": -0.3}, "Ti 3d": {"electrons_per_atom": 3.0, "centre_eV": -1.4, "lower_mark_eV": -3.4, "upper_mark_eV": -0.4}, "Te 5s": {"electrons_per_atom": 1.6, "centre_eV": -13.48, "lower_mark_eV": -13.9, "upper_mark_eV": -11.9}, "Te 5p": {"electrons_per_atom": 4.3, "centre_eV": -5.43, "lower_mark_eV": -6.6, "upper_mark_eV": -3.6}}, "states_at_the_fermi_level_per_eV_per_atom": 0.59, "mean_states_per_eV_per_atom_in_ranges_from_the_fermi_level": {"−1.5 to 0 eV": 0.85, "−0.3 to 0 eV": 0.64, "0 to 0.3 eV": 0.61, "0 to 1.5 eV": 1.02}, "shares_at_the_fermi_level_percent": {"Ti 3d": 47, "Zr 4d": 42, "Te 5p": 3, "the rest": 7}, "states_at_the_fermi_level_per_eV_per_atom_of_its_element": {"Zr 4d": 1.0, "Ti 3d": 0.56, "Te 5s": 0.011, "Te 5p": 0.073}}, "ground_state": {"method": "r²SCAN", "program": "our DFT code", "energy_above_hull_meV_per_atom": 4, "magnetic_order": "antiferromagnetic"}, "notes_on_the_results": {"notes": ["Within 1.5 eV of the Fermi level the density of states, per eV and atom and averaged over about 0.1 eV, is highest (1.60) at the upper end of that range. Within 1.5 eV of the Fermi level it is lowest (0.52) at −0.70 eV."]}, "run_times": {"this_property": ["Our DFT code, r²SCAN single point with density of states (8 atoms, 9×9×9 k-mesh, 4,624-point k-mesh for the density of states, spin-polarised): 3.0 min on 16 vCPUs (AMD EPYC)."]}}